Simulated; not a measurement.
{"formula": "Ba3Cu", "space_group": "P4/mmm", "property": "orbital make-up of the electronic states", "method": {"name": "r²SCAN, with Löwdin's projections of the states", "program": "our DFT code", "known_error": "In our tests on 61 crystals, our DFT code and VASP agreed within 0.05 eV on a centre and 1 point on a share nine times in ten, but another choice of orbitals often changes a share by 10 to 60% of itself, and typically moves a centre by 0.1 eV, or by 0.3 for an early metal's d and 0.7 for a metal's p."}, "notes": ["Our DFT code projects the states on free atoms' orbitals, made orthogonal by Löwdin's method, and our own script averages over energy, so counts and shares are approximate.", "A shell's centre is the mean energy of the middle 80% of its filled states, over all its element's atoms, and its marks are the means around their 10% and 90% points. Its count includes its share of the bonds, so a formally empty shell has one too.", "Energies are from the Fermi level, and states are counted down to −12 eV, or −17 for Ba 5p. A shell may have gaps between its marks, so its centre is a mean and needn't be a level. Weight in a distant band can pull a mark far out, and the centre too.", "Densities of states are of both spins, and are converged to about 5%, except beside narrow peaks and in dips. Those at the Fermi level are averaged over about 0.1 eV, so beside a steep edge they take in its tail.", "The rest of the states lies in shells that aren't named, such as most elements' outer s, or in no orbital, as between the atoms. Most metals' empty p shells aren't projected on, so their neighbours' counts and shares take in part of that weight.", "The empty d shell of Ba is projected on for the shares, and not for the counts.", "The d shell of Ba is wide enough to take in part of the neighbours' states, so its weight at the Fermi level can be too high.", "These states are calculated without spin–orbit coupling, which would split Ba 5p."], "caution": "The crystal's structure or ground state is in some doubt; see the notes after the results.", "structure": {"cell": {"a": 4.077, "c": 11.147}, "sites": [["Ba", "1a", 0, 0, 0], ["Ba", "2h", 0.5, 0.5, 0.3343], ["Cu", "1b", 0, 0, 0.5]], "relaxed_in": "r²SCAN", "starting_structure": "a calculated one from the Alexandria database"}, "values": {"filled_shells": {"Ba 5p": {"electrons_per_atom": 6.0, "centre_eV": -14.5, "lower_mark_eV": -14.9, "upper_mark_eV": -14.1}, "Cu 3d": {"electrons_per_atom": 9.9, "centre_eV": -2.61, "lower_mark_eV": -2.7, "upper_mark_eV": -2.5}}, "states_at_the_fermi_level_per_eV_per_atom": 0.71, "mean_states_per_eV_per_atom_in_ranges_from_the_fermi_level": {"−1.5 to 0 eV": 0.76, "−0.3 to 0 eV": 0.85, "0 to 0.3 eV": 1.09, "0 to 1.5 eV": 1.32}, "shares_at_the_fermi_level_percent": {"Ba 5d": 80, "Cu 3d": 2, "the rest": 19}, "states_at_the_fermi_level_per_eV_per_atom_of_its_element": {"Ba 5d": 0.76, "Cu 3d": 0.05}}, "ground_state": {"method": "r²SCAN", "program": "our DFT code", "energy_above_hull_meV_per_atom": 69, "magnetic_order": "ferromagnetic", "kind_of_order_is_decided_in_this_method": false}, "notes_on_the_results": {"notes": ["Within 1.5 eV of the Fermi level the density of states, per eV and atom and averaged over about 0.1 eV, is highest (1.62) at +1.15 eV. Within 1.5 eV of the Fermi level it is lowest (0.19) at the lower end of that range.", "The remaining notes are on the crystal's structure and ground state.", "Another structure of this formula, one from Alexandria in space group Cmcm, lies 13 meV per atom below the crystal.", "DFT often gives a metal weak moments that the real one lacks, so this one's may not be real."]}, "run_times": {"this_property": ["Our DFT code, r²SCAN single point with density of states, 4 runs (4 atoms, 1,536-point k-mesh for the density of states, spin-polarised): from 28 s (845 k-points) to 37 s (324 k-points) on 16 vCPUs (AMD EPYC), summing to 2.2 min.", "Of these, the runs added for the analysis of the shells (methods run: r²SCAN) used 18 vCPU-minutes.", "Of these, the runs added for the analysis of the Fermi level (methods run: r²SCAN) used 17 vCPU-minutes.", "A calculation may also rest on runs that weren't added for it."]}}